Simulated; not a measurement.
{"formula": "Li2Dy2HfS6", "space_group": "C2/m", "property": "relaxed structure and formation energy", "method": {"name": "r²SCAN", "program": "our DFT code", "known_error": "On compounds of trivalent lanthanides with 4f in the core in our tests, it missed measured volumes by 1.5% and five formation enthalpies by 0.1 eV per atom on average. Its competing phases and elements may have used any of our builds. Put on one zero, their energies agreed within 0.13 meV per atom in nine of ten, but about one magnetic run in fifty ended in another state."}, "notes": ["A learned potential took the relaxation's first steps, and DFT finished it. No distortion of lower symmetry was looked for, except any that an order of spins or orbitals brings, so the crystal may be unstable against one.", "The values with spin–orbit coupling rest on a further run, with no atom moved. All the others leave it out.", "The hull is built from a list of measured and predicted phases of these elements, in the same method. Most of those were relaxed by a learned potential and then loosely by DFT, which in a few left the potential's cell as it was.", "A label such as S1 counts that element's sites, in the structure's order.", "The formation energy is relative to bcc Li, hcp Dy (taken without spin, though weak 5d moments would lower that metal by about 20 meV per atom in r²SCAN with 4f frozen), hcp Hf and orthorhombic S₈.", "Our list of phases has no other structure of this formula, so none was compared.", "Dy is calculated as trivalent, with its 4f electrons held in the core, so their moment and levels are left out. Its PAW file is pslibrary's, regenerated with an added f projector that was set by agreement with VASP.", "Holding 4f in the core leaves false steps in formation energy from one lanthanide to the next. The energy above the hull mostly cancels these steps. A frozen 4f shell overstates the lanthanides' contraction. In our r²SCAN tests against measured cells, insulators' volumes were typically 2% too large with Pr or Nd and 1 to 2% too small with Dy to Tm, against 0.5% too large with Y, La or Lu.", "The gap in r²SCAN is usually too narrow, but the 4f levels that are left out, above all Pr's and Tb's, can really lie inside a wide gap, and make the real one narrower still.", "Its values with spin–orbit coupling are our DFT code's without it, plus the changes that VASP finds in r²SCAN, since our DFT code can't add it with our PAW files that hold 4f electrons in the core."], "values": {"formation_energy_eV_per_atom": -2.027, "energy_above_hull_meV_per_atom": 17, "band_gap_eV": 2.14, "gap_is_direct": false, "least_direct_gap_eV": 2.6, "density_g_per_cm3": 4.97, "volume_Å3_per_atom": 21.56, "magnetic_order_without_4f_moments": "none", "formation_energy_with_spin_orbit_eV_per_atom": -2.021, "band_gap_with_spin_orbit_eV": 2.12, "least_direct_gap_with_spin_orbit_eV": 2.58, "dimensions_of_bonding": 3, "is_polar": false, "nearest_neighbours_Å": {"Hf–S": 2.54, "Li–S": 2.62, "Dy–S": 2.7}, "neighbours": {"Li": "6 S (4 at 2.62 and 2 at 2.96 Å) [LiS₆ octahedron, uneven bonds, angles 87 to 94°]", "Dy": "6 S (2 at 2.70 and 4 at 2.73 Å) [DyS₆ octahedron, angles 83 to 95°]", "Hf": "6 S (2 at 2.54 and 4 at 2.58 Å) [HfS₆ octahedron]", "S1": "1 Hf at 2.54 Å, 2 Li at 2.62 Å and 2 Dy at 2.73 Å", "S2": "1 Hf at 2.58 Å, 2 Li at 2.62 and 2.96 Å and 2 Dy at 2.70 and 2.73 Å"}, "shortest_distances_of_other_pairs_Å": {"Li–Li": 3.57, "Li–Hf": 3.7, "Dy–Dy": 3.82, "Dy–Hf": 3.84, "Li–Dy": 3.84}, "lowest_mixture_of_other_formulas": [{"formula": "Li2HfS3", "space_group": "C2/m", "share_of_atoms": 0.545, "formation_energy_eV_per_atom": -1.739, "structure_is_from": "Alexandria"}, {"formula": "Dy2S3", "space_group": "Ia-3", "share_of_atoms": 0.455, "formation_energy_eV_per_atom": -2.412, "structure_is_by_analogy": true}], "energy_above_that_mixture_meV_per_atom": 17}, "structure": {"cell": {"a": 6.69, "b": 11.508, "c": 6.491, "beta": 108.31}, "sites": [["Li", "4g", 0, 0.155, 0], ["Dy", "4h", 0, 0.3341, 0.5], ["Hf", "2c", 0, 0, 0.5], ["S", "4i", 0.2364, 0, 0.2601], ["S", "8j", 0.2294, 0.1595, 0.7393]], "relaxed_in": "r²SCAN", "before_relaxation": {"source": "a calculated one from the Alexandria database", "space_group": "C2/m", "cell": {"a": 6.706, "b": 11.527, "c": 6.511, "beta": 108.12}, "sites": [["Li", "4g", 0, 0.1553, 0], ["Dy", "4h", 0, 0.334, 0.5], ["Hf", "2c", 0, 0, 0.5], ["S", "4i", 0.2366, 0, 0.2599], ["S", "8j", 0.2287, 0.1595, 0.7395]]}}, "notes_on_the_results": {"notes": ["Through its 6 S, Li shares edges with 3 Li, 4 Dy and 2 Hf, and corners with 4 Dy and 2 Hf. Through its 6 S, Dy shares edges with 4 Li, 3 Dy and 3 Hf, and corners with 4 Li. Through its 6 S, Hf shares edges with 4 Li and 6 Dy, and corners with 4 Li.", "No moments survive from a start with parallel spins.", "The band gap is indirect, from a point near k = (0.23, 0.03, −0.06) to the zone-boundary point k = (0, 1, 0). The least direct gap lies at the zone-boundary point k = (0.5, 0.5, −0.5). Here k is in the reciprocal axes of the conventional cell.", "In VASP's r²SCAN, the gap with spin–orbit coupling is 2.13 eV, against 2.15 eV without it."]}, "run_times": {"relaxation_and_ground_state": ["The learned potential PET-OMat, first guess at the structure, which DFT may not use (11 atoms): 9 s on 4 vCPUs (AMD EPYC).", "Our DFT code, r²SCAN single point, 2 runs (11 atoms): 18 s (36 k-points, spin-polarised) and 25 s (180 k-points) on 4 vCPUs (Intel Xeon).", "Our DFT code, r²SCAN relaxation (11 atoms, 36 k-points, 7 steps): 21 s on 4 vCPUs (Intel Xeon).", "Our DFT code, r²SCAN single point with band energies, 3 runs (11 atoms, 36 k-points): from 10 s (bands at 15 k-points) to 26 s (bands at 76 k-points) on 4 vCPUs (Intel Xeon), summing to 50 s."]}}